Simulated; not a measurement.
{"formula": "PdSn3", "space_group": "Cmce", "property": "relaxed structure and formation energy", "method": {"name": "r²SCAN", "program": "dft", "known_error": "On alloys and other crystals with few anions or none in our tests, it missed measured formation enthalpies by 0.05 eV per atom and volumes by 1.5% on average."}, "notes": ["A learned potential took the relaxation's first steps, and DFT finished it. No distortion of lower symmetry was looked for, except any that an order of spins or orbitals brings, so the crystal may be unstable against one.", "The values with spin–orbit coupling rest on a further run, with no atom moved. All the others leave it out.", "The hull is built from a list of measured and predicted phases of these elements, in the same method. Most of those were relaxed by a learned potential and then loosely by DFT, which in a few left the potential's cell as it was.", "In our tests the cohesive energies of 22 transition metals missed by 0.4 eV per atom on average, and a compound carries its elements' errors in proportion.", "The states at the Fermi level are averaged over about 0.1 eV.", "A label such as Sn1 counts that element's sites, in the structure's order.", "Our list of phases has no other structure of this formula, so none was compared.", "r²SCAN puts grey tin, the reference for Sn, about 0.1 eV per atom too far below white tin, the metal (against the real difference in Mehl et al., arXiv:2010.07168). So a metal's formation energy can be about 0.1 eV too high for each Sn atom, as our fit to measured intermetallics also finds, with a wide scatter. That changes its energy above the hull only where elemental Sn is a competing phase."], "values": {"formation_energy_eV_per_atom": -0.204, "energy_above_hull_meV_per_atom": 50, "cohesive_energy_eV_per_atom": 3.67, "band_gap_eV": 0.0, "states_at_fermi_level_per_eV_per_atom": 0.38, "unenhanced_sommerfeld_coefficient_mJ_per_K2_per_mol_of_atoms": 0.9, "density_g_per_cm3": 8.36, "volume_Å3_per_atom": 22.96, "magnetic_order": "none", "formation_energy_with_spin_orbit_eV_per_atom": -0.197, "band_gap_with_spin_orbit_eV": 0.0, "states_at_fermi_level_with_spin_orbit_per_eV_per_atom": 0.38, "dimensions_of_bonding": 3, "is_polar": false, "nearest_neighbours_Å": {"Pd–Sn": 2.81}, "neighbours": {"Pd": "8 Sn (2 at 2.81, 2 at 2.82 and 4 at 2.85 Å) and 1 Pd at 2.96 Å", "Sn1": "4 Pd at 2.85 Å and 11 Sn at 2.96 to 3.64 Å", "Sn2": "2 Pd at 2.81 and 2.82 Å and 9 Sn at 3.02 to 3.64 Å"}, "lowest_mixture_of_other_formulas": [{"formula": "PdSn2", "space_group": "Fm-3m", "share_of_atoms": 0.75, "formation_energy_eV_per_atom": -0.338, "structure_is_by_analogy": true}, {"formula": "Sn", "share_of_atoms": 0.25}], "energy_above_that_mixture_meV_per_atom": 50}, "measured": ["Measured at an unlisted temperature: a = 17.147 Å, b = 6.458 Å and c = 6.488 Å (Solid State Sciences 6, 147, 2004; COD 1536193). The relaxed volume is 2.2% larger. In the measured cell, the relaxed fractional coordinates put every atom within 0.02 Å of its measured place.", "Measured: volume 22.45 Å³/atom (diffraction).", "Measured: volume 22.60 Å³/atom (diffraction)."], "structure": {"cell": {"a": 17.364, "b": 6.498, "c": 6.511}, "sites": [["Pd", "8d", 0.0851, 0, 0], ["Sn", "8f", 0, 0.1609, 0.3389], ["Sn", "16g", 0.1681, 0.1699, 0.6715]], "relaxed_in": "r²SCAN", "before_relaxation": {"source": "a measured one from the Crystallography Open Database", "space_group": "Cmce", "cell": {"a": 17.147, "b": 6.458, "c": 6.488}, "sites": [["Pd", "8d", 0.0854, 0, 0], ["Sn", "8f", 0, 0.1601, 0.3391], ["Sn", "16g", 0.1686, 0.1704, 0.6693]]}}, "notes_on_the_results": {"notes": ["The formation energy is relative to fcc Pd (ferromagnetic in r²SCAN, unlike the real metal; the moments lower it by about 10 meV per atom) and grey Sn.", "The PdSn₂ in the mixture lies 7 meV per atom below a measured form, which is in space group I4_1/acd (COD 1536200).", "The relaxed crystal is itself among the listed phases, one from the Materials Project, and the Materials Project or the COD lists a sample in its space group.", "No lower state came from starting with parallel or opposed spins."]}, "run_times": {"relaxation_and_ground_state": ["r²SCAN single point, 2 runs (16 atoms): 10 s (120 k-points, light settings) and 73 s (36 k-points, spin-polarised) on 4 vCPUs (AMD EPYC).", "r²SCAN single point, 8 runs: from 16 s (16 atoms, 270 k-points) to 2.4 min (32 atoms, 60 k-points, spin-polarised, light settings) on 16 vCPUs (AMD EPYC), summing to 7.3 min.", "r²SCAN relaxation (16 atoms, 120 k-points, 5 steps): 39 s on 16 vCPUs (AMD EPYC).", "r²SCAN single point with band energies (16 atoms, 144 k-points, bands at 128 k-points): 26 s on 16 vCPUs (AMD EPYC).", "r²SCAN single point with density of states (16 atoms, 75 k-points, 600-point k-mesh for the density of states): 17 s on 16 vCPUs (AMD EPYC).", "r²SCAN+SOC single point with density of states (16 atoms, 75 k-points, 600-point k-mesh for the density of states): 9.8 min on 16 vCPUs (AMD EPYC).", "Together these used 5.0 vCPU-hours."]}}